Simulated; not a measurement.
{"stack_from_the_bottom_up": "Ru(0001) | CaSi2(11-20)", "subject": "The electrical resistance and the adhesion of a clean, sharp join of two conductors, as at the floor of a via in a chip's wiring.", "series": ["Sharp joins with Ru(0001) (what changes is the other conductor, and with it the match of the lattices)", "Sharp joins with CaSi2(11-20) (what changes is the other conductor, and with it the match of the lattices)"], "method": {"structure": "Plane-wave PAW r²SCAN in our DFT code, at 0 K, with a smooth cutoff centred on 450 eV and no spin–orbit coupling. The slab has 256 atoms and 203 Å², with vacuum beyond it and a dipole correction. Its crystals share one plane lattice, at which each bulk was relaxed along the normal. Each lead's outer planes keep that bulk's spacing, and the upper ones move as one block. The rest was relaxed with 6 k-points in the plane and 0.2 eV of Gaussian smearing, with spin. The candidate forms were ranked without spin, and only the lowest few were tried with it.", "search": "The learned potentials PET-MAD-XS and PET-MAD proposed forms, in 1,710 relaxations and short anneals. Those varied each crystal's translation and twin, and the number of each lead's atoms at its face (by whole formula units), which come from or go to its bulk. The first, independent searches ended 0.01 and 0.04 J/m² over PET-MAD's lowest, and others went on from their forms, so a lower one may well exist. r²SCAN relaxed 8 forms, and the lowest that kept both leads' crystals whole is given, whose start PET-MAD had put 0.05 J/m² over its own. The faces, their terminations and orientation, and the repeat were chosen, and not searched. The interfaces were kept sharp, so mixing and reaction weren't tried.", "resistance": "Landauer transmission at zero bias between two semi-infinite perfect crystals, from plane-wave PAW DFT in our DFT code, in r²SCAN, PBEsol and LAK (the meta-GGA of Lebeda, Aschebrock and Kümmel), all on one structure. The junction's potential comes from a slab of 524 atoms, with about 15 Å or more of each crystal, k-points that span 57 Å or more, Fermi–Dirac occupations at 300 K and no search for lower electronic states. Each crystal's potential comes from a bulk run of its own. The plane waves fade out smoothly around 450 eV in r²SCAN, 360 eV in PBEsol and 570 eV in LAK. The conductance per area, G, is averaged over the electrons' energies at 300 K, with the atoms at rest, and is summed over 32 inequivalent k-points in r²SCAN, on a fixed mesh of 10×6. With G₁ and G₂ the perfect crystals' ballistic conductances, the specific resistance is 1/G − (1/G₁ + 1/G₂)/2, a formula that takes the arriving electrons' directions to be randomised. 1 fΩ m² is 10⁻¹⁵ Ω m².", "adhesion": "The work of adhesion parts two materials. A bare lead is left with a perfect, pure face, for which any atoms come from or go to its bulk. Each half keeps the stack's plane lattice, and was shaken and relaxed by r²SCAN, with no search for reconstructions. The energies are single points with 10 k-points and 0.15 eV of smearing, extrapolated to none, each with a search for lower electronic states, which tries other magnetic orders in r²SCAN only. PBEsol and RPBE use r²SCAN's structures, scaled evenly to their own mean volume of the two leads."}, "checks_and_errors": {"resistance": "This method missed its lab check. On sharp joins of 27 pairs of elemental metals, the main method differed from the resistances measured in cold, mostly sputtered multilayers by a factor of 1.8 on average, with 16 too high, and several off by over threefold. A magnet counted by a quarter of the sum of its two spins' resistances. Without the 4 pairs that mix most in those samples the mean factor was 1.6. Where two pairs' measurements differ by over 75%, it ordered them rightly 83% of the time. Through a layer of h-BN it was many orders of magnitude under the one measurement, whose transferred sheet may not have been in clean contact. We found no usable measurement for a conducting liner, a residue or a compound's join. As a second code, SIESTA with TBtrans repeated 88 of our smaller junctions in PBEsol, on the same structures and by the same formula. Of those, 53 had a liner or residue, and 81 were drawn at random. It gave no result on 2 more. It hadn't finished 2 more. Our DFT code's whole resistance differed from SIESTA's by a median 1.9%, and by at most 17%.", "adhesion": "Works of adhesion missed our lab check, on 12 similar pairs, nearly all with Cu. Clean cells at 0 K differed from the measurements, most of which were made hot, by 99% of their size on average (10 too high).", "our_tests_of_these_stacks": "In 12 stacks, longer leads with refined k-points moved the resistance by under 4%, but by 9% through graphene. In eight, denser k-points moved the work by under 1%. Relaxing 4 Å more of each lead moved the work by up to 3%, and the resistance by up to 4% in six joins and by 5, 9 and 21% through three crystalline films. In 12 joins drawn at random, a search of twice the effort from another seed found a form over 0.01 J/m² lower once, by 0.02 J/m². Another orientation can change both values far more. ", "limits": "A real join is often rough, mixed or contaminated. A small repeat has no widely spaced misfit dislocations, and fixes the crystals' orientation and strain."}, "layers_in_r²SCAN": {"lower Ru": {"crystal": "hcp", "surface_cells": 32, "principal_strains_in_the_plane_percent": [1.1, -1.0], "strain_along_the_normal_percent": 0.0}, "upper CaSi2": {"crystal": "space group R-3m", "surface_cells": 3, "principal_strains_in_the_plane_percent": [1.0, -1.1], "strain_along_the_normal_percent": 0.1, "least_angle_between_its_closest_rows_and_those_of_the_crystal_below_deg": 16}, "atoms_added_to_the_lower_and_the_upper_lead's_perfect_face": [0, 6]}, "resistance": {"by_method": {"r²SCAN": {"specific_resistance_fOhm_m2": 4.66, "conductance_per_fOhm_m2": 0.1316, "perfect_crystal's_ballistic_conductance_per_fOhm_m2": {"lower Ru": 1.67, "upper CaSi2": 0.189}, "percent_of_channels_reflected": {"lower Ru": 92.1, "upper CaSi2": 30.4}, "percent_that_must_reflect_for_want_of_a_channel_at_the_same_wavevector_of_this_cell": {"lower Ru": 89.0, "upper CaSi2": 0.0}, "change_in_the_resistance_on_every_other_k_point_percent": 0.5}, "PBEsol": {"specific_resistance_fOhm_m2": 4.02, "conductance_per_fOhm_m2": 0.1509, "perfect_crystal's_ballistic_conductance_per_fOhm_m2": {"lower Ru": 1.66, "upper CaSi2": 0.217}, "percent_of_channels_reflected": {"lower Ru": 90.9, "upper CaSi2": 30.4}, "percent_that_must_reflect_for_want_of_a_channel_at_the_same_wavevector_of_this_cell": {"lower Ru": 87.0, "upper CaSi2": 0.0}, "change_in_the_resistance_on_every_other_k_point_percent": 0.0}, "LAK": {"specific_resistance_fOhm_m2": 5.48, "conductance_per_fOhm_m2": 0.1143, "perfect_crystal's_ballistic_conductance_per_fOhm_m2": {"lower Ru": 1.68, "upper CaSi2": 0.168}, "percent_of_channels_reflected": {"lower Ru": 93.2, "upper CaSi2": 32.1}, "percent_that_must_reflect_for_want_of_a_channel_at_the_same_wavevector_of_this_cell": {"lower Ru": 90.0, "upper CaSi2": 0.0}, "change_in_the_resistance_on_every_other_k_point_percent": -1.6}}, "range_across_methods_as_percent_of_their_mean": 30.9, "what_it_adds_to_a_via_of_10_by_10_nm_in_r²SCAN_ohm": 46.6, "specific_resistance_if_the_join_scattered_every_electron_at_random_from_r²SCAN's_leads_fOhm_m2": 2.94}, "adhesion": {"lower Ru | upper CaSi2": {"work_of_adhesion_J_m2": {"r²SCAN": 3.07, "PBEsol": 3.37, "RPBE": 2.55}, "work_functions_of_the_parted_faces_in_r²SCAN_eV": {"lower half": 4.96, "upper half": 3.68}}}, "other_low_forms": [{"r²SCAN_energy_over_the_given_form_J_m2": 0.016, "atoms_added_to_the_lower_and_the_upper_lead's_perfect_face": [0, 9], "r²SCAN_specific_resistance_fOhm_m2": 5.07, "doubts": ["Some of these results are doubtful; see the notes after them."], "notes_on_the_results": {"doubts": ["In r²SCAN: a crystal has few channels. "]}}], "with_copper_for_comparison": {"Cu(111) | Ru(0001)": {"specific_resistance_fOhm_m2": {"r²SCAN": 1.05, "PBEsol": 1.06, "LAK": 1.04}, "work_of_adhesion_J_m2": {"r²SCAN": 3.33, "PBEsol": 3.56, "RPBE": 2.57}}, "Cu(111) | CaSi2(11-20)": {"specific_resistance_fOhm_m2": {"r²SCAN": 5.88, "PBEsol": 4.5, "LAK": 7.82}, "work_of_adhesion_J_m2": {"r²SCAN": 1.88, "PBEsol": 2.0, "RPBE": 1.35}}}, "bonds_and_charges_in_r²SCAN": {"lower Ru | upper CaSi2": {"about": "The upper CaSi2's first layer here also takes in atoms from beneath its outermost ones, and the spacing counts from the mean height of them all.", "their_ranges_of_heights_A": [0.37, 1.58], "pairs_of_the_two_materials": {"Ru-Si": {"shortest_A": 2.31, "within_3.07_A": {"per_nm2": 23.7, "mean_A": 2.42}}, "Ru-Ca": {"shortest_A": 2.7, "within_3.48_A": {"per_nm2": 10.8, "mean_A": 3.07}}}, "atoms_at_the_interface": {"lower Ru": {"Ru": {"atoms": 32, "mean_bader_charge_e": -0.28, "mean_hirshfeld_moment_muB": 0.0}}, "upper CaSi2": {"Ca": {"atoms": 8, "mean_bader_charge_e": 1.31, "mean_hirshfeld_moment_muB": 0.0}, "Si": {"atoms": 16, "mean_bader_charge_e": 0.0, "mean_hirshfeld_moment_muB": 0.0}}}}, "the leads' deeper relaxed planes": {"lower Ru": {"Ru": {"atoms": 64, "mean_bader_charge_e": 0.01, "mean_hirshfeld_moment_muB": 0.0}}, "upper CaSi2": {"Ca": {"atoms": 12, "mean_bader_charge_e": 1.35, "mean_hirshfeld_moment_muB": 0.0}, "Si": {"atoms": 24, "mean_bader_charge_e": -0.77, "mean_hirshfeld_moment_muB": 0.01}}}, "net_bader_charge_e_per_nm2": {"lower Ru": -4.1, "upper CaSi2": 4.1}}, "notes": ["In r²SCAN and LAK: a crystal has few channels. ", "r²SCAN found moments of up to 0.5 μB in the stack and 0.4 μB in the upper half, counting the slab's far faces.", "RPBE found moments of up to 0.3 μB in the stack and 0.2 μB in the upper half, counting the slab's far faces."], "structure": {"about": "The relaxed slab. Its first 64 atoms and its next 36 are perfect crystal, which the lower and the upper lead continue.", "cell_A": [[10.9338, 0.0, 0.0], [-2.8138, 18.5615, 0.0], [0.0, 0.0, 33.0]], "atoms_A": [["Ru", 0.001, -0.004, 8.63], ["Ru", 9.558, 2.317, 8.63], ["Ru", 8.181, 4.637, 8.63], ["Ru", 6.804, 6.957, 8.63], ["Ru", 5.427, 9.277, 8.63], ["Ru", 4.051, 11.597, 8.63], ["Ru", 2.674, 13.917, 8.63], ["Ru", 1.297, 16.238, 8.63], ["Ru", 2.734, -0.004, 8.63], ["Ru", 1.357, 2.317, 8.63], ["Ru", -0.019, 4.637, 8.63], ["Ru", 9.538, 6.957, 8.63], ["Ru", 8.161, 9.277, 8.63], ["Ru", 6.784, 11.597, 8.63], ["Ru", 5.407, 13.917, 8.63], ["Ru", 4.031, 16.238, 8.63], ["Ru", 5.468, -0.004, 8.63], ["Ru", 4.091, 2.317, 8.63], ["Ru", 2.714, 4.637, 8.63], ["Ru", 1.337, 6.957, 8.63], ["Ru", -0.039, 9.277, 8.63], ["Ru", -1.416, 11.597, 8.63], ["Ru", 8.141, 13.917, 8.63], ["Ru", 6.764, 16.238, 8.63], ["Ru", 8.201, -0.004, 8.63], ["Ru", 6.824, 2.317, 8.63], ["Ru", 5.448, 4.637, 8.63], ["Ru", 4.071, 6.957, 8.63], ["Ru", 2.694, 9.277, 8.63], ["Ru", 1.317, 11.597, 8.63], ["Ru", -0.06, 13.917, 8.63], ["Ru", -1.436, 16.238, 8.63], ["Ru", -1.445, 17.792, 6.5], ["Ru", -0.007, 1.55, 6.5], ["Ru", 9.55, 3.871, 6.5], ["Ru", 8.173, 6.191, 6.5], ["Ru", 6.796, 8.511, 6.5], ["Ru", 5.419, 10.831, 6.5], ["Ru", 4.042, 13.151, 6.5], ["Ru", 2.666, 15.472, 6.5], ["Ru", 1.289, 17.792, 6.5], ["Ru", 2.726, 1.55, 6.5], ["Ru", 1.349, 3.871, 6.5], ["Ru", -0.028, 6.191, 6.5], ["Ru", 9.529, 8.511, 6.5], ["Ru", 8.153, 10.831, 6.5], ["Ru", 6.776, 13.151, 6.5], ["Ru", 5.399, 15.472, 6.5], ["Ru", 4.022, 17.792, 6.5], ["Ru", 5.459, 1.55, 6.5], ["Ru", 4.083, 3.871, 6.5], ["Ru", 2.706, 6.191, 6.5], ["Ru", 1.329, 8.511, 6.5], ["Ru", -0.048, 10.831, 6.5], ["Ru", -1.424, 13.151, 6.5], ["Ru", 8.133, 15.472, 6.5], ["Ru", 6.756, 17.792, 6.5], ["Ru", 8.193, 1.55, 6.5], ["Ru", 6.816, 3.871, 6.5], ["Ru", 5.439, 6.191, 6.5], ["Ru", 4.063, 8.511, 6.5], ["Ru", 2.686, 10.831, 6.5], ["Ru", 1.309, 13.151, 6.5], ["Ru", -0.068, 15.472, 6.5], ["Ca", 1.429, 5.573, 23.279], ["Ca", 6.842, 17.947, 23.279], ["Ca", 4.136, 11.76, 23.279], ["Ca", 5.283, 1.349, 23.279], ["Ca", -0.238, 13.723, 23.279], ["Ca", 7.99, 7.536, 23.279], ["Si", 8.736, 2.27, 23.279], ["Si", 3.215, 14.645, 23.279], ["Si", 0.509, 8.458, 23.279], ["Si", 8.91, 4.651, 23.279], ["Si", 3.389, 17.025, 23.279], ["Si", 0.683, 10.838, 23.279], ["Si", 2.471, 2.624, 23.279], ["Si", 7.884, 14.998, 23.279], ["Si", 5.178, 8.811, 23.279], ["Si", 4.241, 4.297, 23.279], ["Si", -1.28, 16.671, 23.279], ["Si", 6.947, 10.484, 23.279], ["Ca", 2.782, 8.666, 25.214], ["Ca", 0.076, 2.479, 25.214], ["Ca", 5.489, 14.853, 25.214], ["Ca", 6.636, 4.442, 25.214], ["Ca", 1.116, 16.816, 25.214], ["Ca", -1.591, 10.629, 25.214], ["Si", 10.089, 5.364, 25.214], ["Si", 4.568, 17.738, 25.214], ["Si", 1.862, 11.551, 25.214], ["Si", -0.671, 7.744, 25.214], ["Si", 7.557, 1.557, 25.214], ["Si", 2.036, 13.932, 25.214], ["Si", 3.824, 5.718, 25.214], ["Si", -1.696, 18.092, 25.214], ["Si", 6.531, 11.905, 25.214], ["Si", 5.594, 7.391, 25.214], ["Si", 2.887, 1.204, 25.214], ["Si", 8.301, 13.578, 25.214], ["Ru", -1.454, 17.872, 15.034], ["Ru", -0.028, 1.616, 14.916], ["Ru", 9.511, 3.893, 15.012], ["Ru", 8.142, 6.16, 15.044], ["Ru", 6.808, 8.51, 15.024], ["Ru", 5.411, 10.795, 14.933], ["Ru", 4.067, 13.168, 15.019], ["Ru", 2.648, 15.519, 15.036], ["Ru", 1.279, 17.86, 14.948], ["Ru", 2.766, 1.562, 15.004], ["Ru", 1.366, 3.861, 15.047], ["Ru", 0.009, 6.16, 15.053], ["Ru", 9.519, 8.542, 15.002], ["Ru", 8.142, 10.805, 14.947], ["Ru", 6.783, 13.116, 15.184], ["Ru", 5.398, 15.463, 14.992], ["Ru", 4.018, 17.836, 14.892], ["Ru", 5.55, 1.596, 14.939], ["Ru", 4.101, 3.904, 15.107], ["Ru", 2.687, 6.214, 15.054], ["Ru", 1.272, 8.482, 15.004], ["Ru", -0.073, 10.806, 14.959], ["Ru", -1.439, 13.103, 15.008], ["Ru", 8.093, 15.477, 15.217], ["Ru", 6.697, 17.866, 14.871], ["Ru", 8.201, 1.639, 14.848], ["Ru", 6.851, 3.84, 14.844], ["Ru", 5.468, 6.17, 15.117], ["Ru", 4.12, 8.481, 14.992], ["Ru", 2.683, 10.757, 15.008], ["Ru", 1.309, 13.136, 15.195], ["Ru", -0.065, 15.549, 15.016], ["Ru", 0.02, 0.017, 12.85], ["Ru", 9.57, 2.331, 12.824], ["Ru", 8.193, 4.669, 12.884], ["Ru", 6.806, 6.974, 12.918], ["Ru", 5.434, 9.25, 12.89], ["Ru", 4.026, 11.614, 12.875], ["Ru", 2.668, 13.914, 12.904], ["Ru", 1.302, 16.239, 12.879], ["Ru", 2.731, -0.001, 12.879], ["Ru", 1.376, 2.345, 12.885], ["Ru", -0.008, 4.642, 12.902], ["Ru", 9.539, 6.957, 12.932], ["Ru", 8.158, 9.274, 12.861], ["Ru", 6.796, 11.614, 12.873], ["Ru", 5.433, 13.898, 12.918], ["Ru", 4.029, 16.237, 12.86], ["Ru", 5.448, 0.008, 12.857], ["Ru", 4.102, 2.34, 12.889], ["Ru", 2.72, 4.648, 12.936], ["Ru", 1.336, 6.963, 12.908], ["Ru", -0.04, 9.266, 12.895], ["Ru", -1.42, 11.603, 12.873], ["Ru", 8.135, 13.923, 12.919], ["Ru", 6.773, 16.226, 12.876], ["Ru", 8.18, 0.022, 12.804], ["Ru", 6.851, 2.338, 12.784], ["Ru", 5.444, 4.65, 12.882], ["Ru", 4.068, 6.943, 12.939], ["Ru", 2.695, 9.257, 12.894], ["Ru", 1.313, 11.607, 12.896], ["Ru", -0.063, 13.927, 12.925], ["Ru", -1.465, 16.247, 12.918], ["Ru", -1.44, 17.784, 10.757], ["Ru", 0.011, 1.557, 10.746], ["Ru", 9.56, 3.89, 10.753], ["Ru", 8.176, 6.209, 10.77], ["Ru", 6.799, 8.509, 10.756], ["Ru", 5.419, 10.83, 10.771], ["Ru", 4.044, 13.158, 10.748], ["Ru", 2.661, 15.467, 10.762], ["Ru", 1.28, 17.786, 10.749], ["Ru", 2.731, 1.554, 10.761], ["Ru", 1.361, 3.882, 10.776], ["Ru", -0.027, 6.197, 10.776], ["Ru", 9.533, 8.509, 10.77], ["Ru", 8.15, 10.833, 10.756], ["Ru", 6.78, 13.158, 10.765], ["Ru", 5.4, 15.463, 10.755], ["Ru", 4.012, 17.785, 10.736], ["Ru", 5.448, 1.557, 10.749], ["Ru", 4.076, 3.882, 10.767], ["Ru", 2.71, 6.192, 10.783], ["Ru", 1.333, 8.506, 10.762], ["Ru", -0.042, 10.833, 10.765], ["Ru", -1.426, 13.155, 10.75], ["Ru", 8.139, 15.465, 10.766], ["Ru", 6.764, 17.789, 10.732], ["Ru", 8.203, 1.559, 10.716], ["Ru", 6.815, 3.897, 10.74], ["Ru", 5.442, 6.201, 10.775], ["Ru", 4.062, 8.504, 10.768], ["Ru", 2.681, 10.827, 10.763], ["Ru", 1.31, 13.154, 10.774], ["Ru", -0.076, 15.472, 10.762], ["Ca", 5.587, 13.988, 17.825], ["Ca", 2.738, 8.734, 17.539], ["Ca", -0.239, 2.89, 17.566], ["Ca", -1.497, 10.539, 17.53], ["Ca", 7.514, 0.631, 17.307], ["Ca", 2.042, 0.398, 18.323], ["Si", 1.297, 11.374, 16.835], ["Si", 5.534, 7.832, 16.925], ["Si", 6.633, 16.53, 16.83], ["Si", 4.083, 16.407, 16.753], ["Si", -0.25, 7.758, 16.924], ["Si", 10.695, 0.107, 16.746], ["Si", 6.693, 11.252, 16.854], ["Si", 4.382, 0.885, 16.797], ["Si", -1.494, 16.425, 16.895], ["Si", 8.307, 13.831, 16.986], ["Ca", 6.887, 17.763, 19.521], ["Ca", 4.05, 11.583, 19.653], ["Ca", 1.289, 5.702, 19.079], ["Ca", -0.182, 13.564, 19.659], ["Ca", 8.078, 7.568, 19.007], ["Ca", 5.232, 1.527, 19.616], ["Si", 3.115, 14.542, 19.264], ["Si", 0.338, 8.488, 19.188], ["Si", 8.419, 2.413, 19.335], ["Si", 3.664, 16.888, 19.206], ["Si", 0.878, 10.818, 19.181], ["Si", 9.008, 4.729, 19.253], ["Si", 7.943, 14.781, 19.4], ["Si", 5.242, 8.755, 19.248], ["Si", 2.41, 2.994, 19.402], ["Si", -1.224, 16.352, 19.431], ["Si", 6.941, 10.492, 19.238], ["Si", 4.204, 4.548, 19.327], ["Ca", -0.026, 2.556, 21.281], ["Ca", 5.443, 14.827, 21.351], ["Ca", 2.721, 8.629, 21.299], ["Ca", 1.215, 16.755, 21.307], ["Ca", -1.567, 10.561, 21.297], ["Ca", 6.691, 4.505, 21.284], ["Si", 4.503, 17.727, 21.282], ["Si", 1.753, 11.51, 21.308], ["Si", 10.029, 5.423, 21.26], ["Si", 7.631, 1.554, 21.343], ["Si", 2.145, 13.858, 21.316], ["Si", -0.633, 7.768, 21.245], ["Si", -1.681, 18.06, 21.273], ["Si", 6.532, 11.842, 21.283], ["Si", 3.841, 5.82, 21.331], ["Si", 2.843, 1.252, 21.284], ["Si", 8.28, 13.468, 21.392], ["Si", 5.646, 7.436, 21.274], ["Si", 2.769, 13.945, 16.888], ["Ca", 1.301, 16.476, 17.647], ["Si", 4.092, 11.522, 16.785], ["Si", 2.748, 3.048, 16.911], ["Ca", 6.639, 4.273, 17.505], ["Si", 9.466, 5.558, 16.952], ["Si", 3.905, 5.529, 17.004], ["Si", -0.141, 14.004, 16.841]]}, "run_times": ["r²SCAN relaxation of a bulk crystal, in our DFT code (2 atoms): 7 s on 8 vCPUs (AMD EPYC).", "r²SCAN relaxation of a bulk crystal, in our DFT code (6 atoms): 18 s on 16 vCPUs (AMD EPYC).", "r²SCAN relaxation of the bulk crystals on their common plane lattice, in our DFT code (6 atoms): 91 s on 16 vCPUs (AMD EPYC).", "search for the stack's forms with the learned potentials PET-MAD-XS and PET-MAD, 6 runs (259 atoms): 1,507 to 3,605 s each on 16 vCPUs (AMD EPYC, Intel Xeon).", "r²SCAN relaxation of the stack, in our DFT code, 9 runs (250 to 259 atoms): 31 to 78 s each on one H100.", "r²SCAN single point of a strained bulk crystal, in our DFT code, 2 runs (2 to 6 atoms): 53 to 155 s each on 16 vCPUs (Intel Xeon).", "r²SCAN single point, in our DFT code, 4 runs (90 to 259 atoms): 80 to 356 s each on one H100.", "r²SCAN relaxation of one of the parted halves, in our DFT code, 2 runs (90 to 160 atoms): 197 to 777 s each on 32 vCPUs (AMD EPYC, Intel Xeon).", "r²SCAN single point, in our DFT code (160 atoms): 1,645 s on 32 vCPUs (AMD EPYC).", "PBEsol relaxation of a bulk crystal, in our DFT code (2 atoms): 10 s on 8 vCPUs (AMD EPYC).", "PBEsol relaxation of a bulk crystal, in our DFT code (6 atoms): 18 s on 16 vCPUs (AMD EPYC).", "PBEsol single point, in our DFT code, 3 runs (90 to 256 atoms): 18 to 88 s each on one H100.", "RPBE relaxation of a bulk crystal, in our DFT code (2 atoms): 7 s on 8 vCPUs (AMD EPYC).", "RPBE relaxation of a bulk crystal, in our DFT code (6 atoms): 19 s on 16 vCPUs (AMD EPYC).", "RPBE single point, in our DFT code, 3 runs (90 to 256 atoms): 17 to 58 s each on one H100.", "r²SCAN relaxation of one of the parted halves, in our DFT code (90 atoms): 760 s on 16 vCPUs (Intel Xeon).", "r²SCAN single point, in our DFT code (90 atoms): 5,331 s on 16 vCPUs (AMD EPYC).", "PBEsol single point of a strained bulk crystal, in our DFT code (6 atoms): 83 s on 16 vCPUs (AMD EPYC).", "RPBE single point of a strained bulk crystal, in our DFT code (6 atoms): 97 s on 16 vCPUs (AMD EPYC).", "r²SCAN transmission in our DFT code, 2 runs (524 to 527 atoms): 968 to 1,056 s each on one H100.", "PBEsol transmission in our DFT code (524 atoms): 654 s on one H100.", "LAK transmission in our DFT code (524 atoms): 2,311 s on one H100."]}